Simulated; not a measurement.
{"formula": "Mn4O(PO4)2", "space_group": "P2_1/c", "property": "band gap", "method": {"name": "HSE06, without phonons or spin–orbit coupling", "program": "dft", "known_error": "In our tests on eight chalcogenides of divalent manganese, HSE06 missed the measured gap by 0.3 eV on average, and was about 1 eV too narrow in the one oxide."}, "notes": ["Excitations within a partly filled d shell can absorb light far below this gap.", "Coordinates of k are in the reciprocal axes of the conventional cell.", "The remaining notes are on the crystal's structure and ground state.", "r²SCAN+U can choose the wrong magnetic order, or give one to a crystal that really has none."], "structure": {"cell": {"a": 6.669, "b": 11.528, "c": 9.533, "beta": 103.39}, "sites": [["Mn", "4e", 0.029, 0.1311, 0.3203], ["Mn", "4e", 0.266, 0.1175, 0.7463], ["Mn", "4e", 0.3151, 0.6034, 0.4626], ["Mn", "4e", 0.4578, 0.6036, 0.118], ["P", "4e", 0.2063, 0.1732, 0.0741], ["P", "4e", 0.2594, 0.6301, 0.8111], ["O", "4e", 0.0075, 0.1111, 0.0819], ["O", "4e", 0.0404, 0.6694, 0.7419], ["O", "4e", 0.1752, 0.2023, 0.5152], ["O", "4e", 0.2556, 0.5587, 0.2328], ["O", "4e", 0.2688, 0.5089, 0.8868], ["O", "4e", 0.3202, 0.1929, 0.235], ["O", "4e", 0.3359, 0.0984, 0.9926], ["O", "4e", 0.3586, 0.7127, 0.9368], ["O", "4e", 0.3904, 0.6241, 0.6978]], "relaxed_in": "r²SCAN+U (U = 1.7 eV on Mn)", "starting_structure": "a calculated one from the Materials Project"}, "values": {"band_gap_eV": 3.97, "gap_type": "indirect", "valence_top_at": "zone-boundary point k = (0.5, 0, 0)", "conduction_bottom_at": "Γ", "least_direct_gap_eV": 4.12, "least_direct_gap_at": "Γ", "sizes_of_the_largest_moments_within_atomic_spheres_μB": {"Mn": 4.22}}, "ground_state": {"method": "r²SCAN+U", "program": "dft", "energy_above_hull_meV_per_atom": 0, "band_gap_eV": 2.96, "magnetic_order": "antiferromagnetic"}, "run_times": {"this_property": ["HSE06 single point with band energies (60 atoms, 12 k-points, bands at 6 k-points, spin-polarised): 4.4 min on 32 vCPUs (AMD EPYC)."]}}